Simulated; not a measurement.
{"series": "Ions by the loss of X from As(NiPr2)X2, in the gas", "what_changes": "the ligand X", "about": "These values are gathered from the members' own records, and the series may have further members that aren't given here. A pair of members is compared in the methods that have both. The methods disagree on it if two put it in opposite orders, each by more than any stated margin, and it's otherwise too close to tell if one is within that margin. Signs are counted likewise. A percentage is null where the mean size is within the margin. Agreement between methods doesn't show that they're right.", "quantities": [{"quantity": "the threshold at 0 K of dissociative attachment, with the electron on what is lost, in eV", "methods_and_checks": ["A threshold is the least energy that an electron has to bring for the parts at rest, with no barrier or resonance calculated, and a negative one means that the step gives out energy. Single points in PySCF, in a triple-zeta basis with diffuse functions (quadruple zeta for CCSD(T)), on ωB97X-D3(BJ) structures, with a shared spin–orbit shift and, unless the value is vertical, zero-point energy. A member may never have been made. Each ion has the lowest form that any start reached. Other isomers weren't searched for, and may lie lower. Thresholds of attachment aren't checked against measurements."], "members": [{"member": "e⁻ + AsH2(NiPr2) → AsH(NiPr2) + H⁻ (X = H)", "ωB97M-V": 1.99, "PBE0-D3(BJ)": 2.06, "r²SCAN-D4": 1.95, "B2GP-PLYP-D3(BJ)": 2.15, "CCSD(T)": 2.04}, {"member": "e⁻ + AsMe2(NiPr2) → AsMe(NiPr2) + CH3⁻ (X = Me)", "ωB97M-V": 2.59, "PBE0-D3(BJ)": 2.63, "r²SCAN-D4": 2.48, "B2GP-PLYP-D3(BJ)": 2.59}, {"member": "e⁻ + AsCl2(NiPr2) → AsCl(NiPr2) + Cl⁻ (X = Cl)", "ωB97M-V": -0.24, "PBE0-D3(BJ)": -0.2, "r²SCAN-D4": -0.26, "B2GP-PLYP-D3(BJ)": -0.22}], "agreement": {"margin": 0.05, "all methods": {"on_each_member's_sign": {"agree": 3, "disagree": 0}, "on_each_pair's_order": {"agree": 3, "disagree": 0}}, "PBE0-D3(BJ) against ωB97M-V": {"on_each_member's_sign": {"agree": 3, "disagree": 0}, "on_each_pair's_order": {"agree": 3, "disagree": 0}, "mean_difference": 0.05, "mean_absolute_difference_as_percent_of_the_mean_size": 3.1, "mean_absolute_difference_in_changes_between_members_as_percent_of_their_mean_size": 1.1}, "r²SCAN-D4 against ωB97M-V": {"on_each_member's_sign": {"agree": 3, "disagree": 0}, "on_each_pair's_order": {"agree": 3, "disagree": 0}, "mean_difference": -0.0567, "mean_absolute_difference_as_percent_of_the_mean_size": 3.5, "mean_absolute_difference_in_changes_between_members_as_percent_of_their_mean_size": 3.2}, "B2GP-PLYP-D3(BJ) against ωB97M-V": {"on_each_member's_sign": {"agree": 3, "disagree": 0}, "on_each_pair's_order": {"agree": 3, "disagree": 0}, "mean_difference": 0.06, "mean_absolute_difference_as_percent_of_the_mean_size": 3.7, "mean_absolute_difference_in_changes_between_members_as_percent_of_their_mean_size": 5.7}}}, {"quantity": "the threshold at 0 K of dissociative ionisation, in eV", "methods_and_checks": ["A threshold is the least energy that an electron has to bring for the parts at rest, with no barrier or resonance calculated, and a negative one means that the step gives out energy. Single points in PySCF, in a triple-zeta basis with diffuse functions (quadruple zeta for CCSD(T)), on ωB97X-D3(BJ) structures, with a shared spin–orbit shift and, unless the value is vertical, zero-point energy. A member may never have been made. Each ion has the lowest form that any start reached. Other isomers weren't searched for, and may lie lower. The check that follows covers only the members that are marked as within it. On 16 measured thresholds of dissociative ionisation (of halomethanes, three hydrides and three carbonyls), ωB97M-V is off by a mean of 0.25 eV (2.1%), which passes the limit of 3% that was set beforehand, as do its trends."], "members": [{"member": "e⁻ + AsH2(NiPr2) → AsH(NiPr2)⁺ + H + 2 e⁻ (X = H)", "ωB97M-V": 9.21, "PBE0-D3(BJ)": 9.13, "r²SCAN-D4": 9.11, "B2GP-PLYP-D3(BJ)": 9.01, "CCSD(T)": 9.14}, {"member": "e⁻ + AsMe2(NiPr2) → AsMe(NiPr2)⁺ + CH3 + 2 e⁻ (X = Me)", "ωB97M-V": 8.72, "PBE0-D3(BJ)": 8.65, "r²SCAN-D4": 8.44, "B2GP-PLYP-D3(BJ)": 8.51}, {"member": "e⁻ + AsCl2(NiPr2) → AsCl(NiPr2)⁺ + Cl + 2 e⁻ (X = Cl)", "ωB97M-V": 9.92, "PBE0-D3(BJ)": 9.89, "r²SCAN-D4": 9.84, "B2GP-PLYP-D3(BJ)": 9.73}], "agreement": {"margin": 0.05, "all methods": {"on_each_member's_sign": {"agree": 3, "disagree": 0}, "on_each_pair's_order": {"agree": 3, "disagree": 0}}, "PBE0-D3(BJ) against ωB97M-V": {"on_each_member's_sign": {"agree": 3, "disagree": 0}, "on_each_pair's_order": {"agree": 3, "disagree": 0}, "mean_difference": -0.06, "mean_absolute_difference_as_percent_of_the_mean_size": 0.6, "mean_absolute_difference_in_changes_between_members_as_percent_of_their_mean_size": 4.2}, "r²SCAN-D4 against ωB97M-V": {"on_each_member's_sign": {"agree": 3, "disagree": 0}, "on_each_pair's_order": {"agree": 3, "disagree": 0}, "mean_difference": -0.153, "mean_absolute_difference_as_percent_of_the_mean_size": 1.7, "mean_absolute_difference_in_changes_between_members_as_percent_of_their_mean_size": 16.7}, "B2GP-PLYP-D3(BJ) against ωB97M-V": {"on_each_member's_sign": {"agree": 3, "disagree": 0}, "on_each_pair's_order": {"agree": 3, "disagree": 0}, "mean_difference": -0.2, "mean_absolute_difference_as_percent_of_the_mean_size": 2.2, "mean_absolute_difference_in_changes_between_members_as_percent_of_their_mean_size": 1.7}}}, {"quantity": "the threshold at 0 K of dissociative attachment, with the electron on what remains, in eV", "methods_and_checks": ["A threshold is the least energy that an electron has to bring for the parts at rest, with no barrier or resonance calculated, and a negative one means that the step gives out energy. Single points in PySCF, in a triple-zeta basis with diffuse functions (quadruple zeta for CCSD(T)), on ωB97X-D3(BJ) structures, with a shared spin–orbit shift and, unless the value is vertical, zero-point energy. A member may never have been made. Each ion has the lowest form that any start reached. Other isomers weren't searched for, and may lie lower. Thresholds of attachment aren't checked against measurements."], "members": [{"member": "e⁻ + AsH2(NiPr2) → AsH(NiPr2)⁻ + H (X = H)", "ωB97M-V": 1.87, "PBE0-D3(BJ)": 1.85, "r²SCAN-D4": 1.85, "B2GP-PLYP-D3(BJ)": 1.88, "CCSD(T)": 1.85}, {"member": "e⁻ + AsMe2(NiPr2) → AsMe(NiPr2)⁻ + CH3 (X = Me)", "ωB97M-V": 1.85, "PBE0-D3(BJ)": 1.83, "r²SCAN-D4": 1.64, "B2GP-PLYP-D3(BJ)": 1.82}, {"member": "e⁻ + AsCl2(NiPr2) → AsCl(NiPr2)⁻ + Cl (X = Cl)", "ωB97M-V": 1.84, "PBE0-D3(BJ)": 1.94, "r²SCAN-D4": 1.94, "B2GP-PLYP-D3(BJ)": 1.87}], "agreement": {"margin": 0.05, "all methods": {"on_each_member's_sign": {"agree": 3, "disagree": 0}, "on_each_pair's_order": {"agree": 0, "disagree": 0, "too_close_to_tell": 3}}, "PBE0-D3(BJ) against ωB97M-V": {"on_each_member's_sign": {"agree": 3, "disagree": 0}, "on_each_pair's_order": {"agree": 0, "disagree": 0, "too_close_to_tell": 3}, "mean_difference": 0.02, "mean_absolute_difference_as_percent_of_the_mean_size": 2.5, "mean_absolute_difference_in_changes_between_members_as_percent_of_their_mean_size": null}, "r²SCAN-D4 against ωB97M-V": {"on_each_member's_sign": {"agree": 3, "disagree": 0}, "on_each_pair's_order": {"agree": 0, "disagree": 0, "too_close_to_tell": 3}, "mean_difference": -0.0433, "mean_absolute_difference_as_percent_of_the_mean_size": 5.9, "mean_absolute_difference_in_changes_between_members_as_percent_of_their_mean_size": null}, "B2GP-PLYP-D3(BJ) against ωB97M-V": {"on_each_member's_sign": {"agree": 3, "disagree": 0}, "on_each_pair's_order": {"agree": 0, "disagree": 0, "too_close_to_tell": 3}, "mean_difference": 0.00333, "mean_absolute_difference_as_percent_of_the_mean_size": 1.3, "mean_absolute_difference_in_changes_between_members_as_percent_of_their_mean_size": null}}}]}